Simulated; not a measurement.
{"formula": "RbAg3Se2", "space_group": "C2/m", "property": "elastic stiffness", "method": {"name": "r²SCAN, from the stresses under strains of about 1% with the atoms relaxed, at 0 K", "program": "dft", "known_error": "In our tests of r²SCAN on semiconductors and insulators without moments, the bulk modulus was typically 6% from the measured one (167 crystals), and the shear modulus 4%, mostly too high (57). The strained cells have tetrahedra with Blöchl's correction."}, "notes": ["The constants are the independent ones, in Voigt's notation, with x along a and y in the plane of a and b.", "The first three moduli are a polycrystal's, as Hill's means of Reuss's and Voigt's bounds, and they give the sound speeds and the Debye temperature. The hydrostatic bulk modulus is a single crystal's, in the limit of zero pressure. The minimum conductivity is Cahill's estimate of what vibrations alone would carry in the same solid fully disordered, at high temperature, and isn't the crystal's.", "An elastically stable crystal can still have unstable vibrations.", "The remaining notes are on the crystal's structure and ground state.", "r²SCAN puts Cu's and Ag's filled d levels too high, so such a compound's gap is typically 0.6 to 1.1 eV too narrow, and can close."], "caution": "The crystal's structure or ground state is in some doubt; see the notes after the results.", "values": {"bulk_modulus_GPa": 32.6, "shear_modulus_GPa": 12.3, "young_modulus_GPa": 32.7, "poisson_ratio": 0.33, "elastically_stable": true, "elastic_constants_GPa": {"C11": 63.3, "C12": 21.3, "C13": 21.9, "C22": 62.1, "C23": 22.3, "C33": 42.4, "C44": 12.8, "C55": 12.7, "C66": 10.1, "C15": -3.8, "C25": 3.4, "C35": 2.6, "C46": 6.3}, "density_g_per_cm3": 6.24, "hydrostatic_bulk_modulus_GPa": 32.1, "bulk_modulus_bounds_GPa": [32.1, 33.2], "shear_modulus_bounds_GPa": [10.6, 13.9], "universal_anisotropy_index": 1.6, "bulk_over_shear_modulus": 2.66, "young_moduli_along_x_y_z_GPa": [47.6, 47.8, 30.2], "linear_compressibilities_along_x_y_z_per_TPa": [7.47, 8.09, 15.7], "longitudinal_sound_speed_km_per_s": 2.8, "transverse_sound_speed_km_per_s": 1.4, "mean_sound_speed_km_per_s": 1.57, "debye_temperature_K": 160, "minimum_lattice_thermal_conductivity_W_per_m_K": 0.36}, "structure": {"cell": {"a": 16.639, "b": 4.396, "c": 8.995, "beta": 113.53}, "sites": [["Rb", "4i", 0.1351, 0, 0.0476], ["Ag", "4i", 0.0585, 0, 0.406], ["Ag", "4i", 0.3112, 0, 0.561], ["Ag", "4i", 0.4094, 0, 0.3585], ["Se", "4i", 0.1992, 0, 0.6996], ["Se", "4i", 0.4799, 0, 0.7808]], "relaxed_in": "r²SCAN", "starting_structure": "a measured one from the Crystallography Open Database"}, "ground_state": {"method": "r²SCAN", "program": "dft", "energy_above_hull_meV_per_atom": 0, "magnetic_order": "none"}, "notes_on_the_results": {"notes": ["The remaining notes are on the crystal's structure and ground state.", "Learned potentials relaxed some other structures of this formula and put them higher, and DFT didn't calculate them, so one may still be lower."]}, "run_times": {"this_property": ["r²SCAN relaxation in a fixed cell for the elastic constants, 9 runs (12 atoms, 1,183 k-points): from 57 s (3 steps) to 2.1 min (4 steps) on 16 vCPUs (AMD EPYC), summing to 13 min.", "r²SCAN single point for the elastic constants (12 atoms, 1,183 k-points): 43 s on 16 vCPUs (AMD EPYC).", "Together these used 3.6 vCPU-hours."]}}